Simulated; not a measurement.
{"formula": "LiTlHgF4", "space_group": "P2_1/m", "property": "spin–orbit splittings at the band edges", "method": {"name": "r²SCAN with spin–orbit coupling", "program": "dft", "known_error": "In our tests on 11 semiconductors with no atom heavier than tellurium, r²SCAN's split-off energies were typically 5% under the measured ones (in Carrier and Wei, arXiv:cond-mat/0403409), while its gaps are usually too narrow, and its spin splittings have had only one test against measurement (Sakano et al., arXiv:1205.3005)."}, "notes": ["The bands, and so the gap, were made self-consistent with spin–orbit coupling, with no atom moved.", "The crystal has an inversion, which with time reversal keeps every level twofold, so no band's spins are split.", "Coordinates of k are in the reciprocal axes of the conventional cell.", "The remaining notes are on the crystal's structure and ground state.", "Without spin–orbit coupling, the gap in r²SCAN+rVV10 of a halide of Tl or Pb is typically about 10% too narrow."], "caution": "The crystal's structure or ground state is in some doubt; see the notes after the results.", "values": {"r²SCAN_gap_without_the_coupling_eV": 2.66, "r²SCAN_gap_with_the_coupling_eV": 2.64, "valence_top_at": "near k = (0.46, 0.38, 0)", "conduction_bottom_at": "zone-boundary point k = (0, 0, 0.5)", "valence_spin_splitting_meV": 0, "valence_spin_splitting_coefficient_α_eV_Å": 0, "conduction_spin_splitting_meV": 0, "conduction_spin_splitting_coefficient_α_eV_Å": 0}, "structure": {"cell": {"a": 5.391, "b": 5.514, "c": 7.279, "beta": 100.91}, "sites": [["Li", "2e", 0.1508, 0.25, 0.2926], ["Tl", "2e", 0.3237, 0.25, 0.8887], ["Hg", "2e", 0.6981, 0.25, 0.4681], ["F", "2e", 0.1331, 0.25, 0.5463], ["F", "2e", 0.818, 0.25, 0.1876], ["F", "4f", 0.3724, -0.0031, 0.2923]], "relaxed_in": "r²SCAN+rVV10", "starting_structure": "a calculated one from the Alexandria database"}, "ground_state": {"method": "r²SCAN+rVV10", "program": "dft", "energy_above_hull_meV_per_atom": 62, "magnetic_order": "none"}, "notes_on_the_results": {"notes": ["Without the coupling, neither edge is a threefold level that lies clear of the other bands, so no split-off energy is given.", "The remaining notes are on the crystal's structure and ground state.", "The crystal's strongest bonds, judged by their lengths, formed layers before its relaxation, and now form a three-dimensional network."]}, "run_times": {"this_property": ["r²SCAN single point (14 atoms, 40 k-points): 15 s on 4 vCPUs (Intel Xeon).", "r²SCAN single point (14 atoms, 200 k-points): 7 s on 16 vCPUs (Intel Xeon).", "r²SCAN single point with band energies (14 atoms, 40 k-points, bands at 104 k-points): 10 s on 16 vCPUs (Intel Xeon).", "r²SCAN single point with band energies, 2 runs (14 atoms, 40 k-points): 17 s (bands at 9 k-points) and 26 s (bands at 45 k-points) on 4 vCPUs (Intel Xeon).", "r²SCAN+SOC single point with band energies (14 atoms, 40 k-points, with a search for the band edges over many further k-points): 10 s on 16 vCPUs (Intel Xeon).", "Together these used 11 vCPU-minutes."]}}